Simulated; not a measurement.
{"formula": "Mg2SiO4", "space_group": "Fd-3m", "property": "electric field gradients and quadrupole couplings", "method": {"name": "r²SCAN", "program": "dft", "known_error": "In our tests on 74 crystals, 83 quadrupole couplings of various elements lay typically 10% from the measured ones, and within 25% four times in five, though small ones can be far off."}, "notes": ["The gradients are for atoms at rest. Vzz is the tensor's principal value of largest size. A coupling is the size of eQVzz/h, for the isotope's tabulated quadrupole moment Q (Stone, IAEA, INDC(NDS)-0833, 2021).", "The remaining notes are on the crystal's structure and ground state.", "A real form can lie above another if it is made at high pressure or temperature. DFT can also misrank two forms, as r²SCAN puts rutile above anatase, and hcp Co above bcc.", "The gap in r²SCAN is typically 20 to 30% too narrow, by our tests."], "structure": {"origin_choice": 2, "cell": {"a": 8.061}, "sites": [["Mg", "16c", 0, 0, 0], ["Si", "8b", 0.375, 0.375, 0.375], ["O", "32e", 0.2558, 0.2558, 0.2558]], "relaxed_in": "r²SCAN", "starting_structure": "a calculated one from the Materials Project"}, "values": {"sites": {"Mg": {"Vzz_1e21_V_per_m2": 1.35, "asymmetry": 0.0, "Vzz_axis": "along ⟨111⟩", "isotope": "25Mg", "quadrupole_coupling_size_MHz": 6.47, "highest_NQR_line_MHz": 1.94}, "Si": {"Vzz_1e21_V_per_m2": 0.0}, "O": {"Vzz_1e21_V_per_m2": 8.36, "asymmetry": 0.0, "isotope": "17O", "quadrupole_coupling_size_MHz": 5.17, "highest_NQR_line_MHz": 1.55}}}, "measured": ["Measured on Mg2SiO4 (Pnma): quadrupole coupling 4.996 MHz (for Mg, for ²⁵Mg, the larger of two sites' couplings, by nuclear magnetic resonance, on a single crystal)."], "ground_state": {"method": "r²SCAN", "program": "dft", "energy_above_hull_meV_per_atom": 55, "magnetic_order": "none"}, "notes_on_the_results": {"notes": ["The remaining notes are on the crystal's structure and ground state.", "The crystal lies 55 meV per atom above another structure of this formula, a measured one (COD 9014297) in space group Pnma."]}, "run_times": {"this_property": ["r²SCAN single point with electric field gradients (14 atoms, 7×7×7 k-mesh): 6 s on 4 vCPUs (Intel Xeon)."]}}